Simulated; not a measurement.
{"material": "amorphous SiO₂/largely crystalline HfO₂ with an oxide layer of Rb, at 10.9×10¹⁴ cations/cm²", "family": "thinner and thicker dipole layers between amorphous silica and largely crystalline hafnia", "design": {"dopant": "Rb", "codopant": null, "share": 50, "cations": 12}, "added_cations_1e14_per_cm2": {"Rb": 10.88}, "method": "Learned potentials made this structure. NEP89 quenched the two films, and PET-MAD relaxed them, and then, with every mass set to 25 u, melted the middle of the stack at 5000 K, held it at 3200 K for 4.5 ps, cooled it to 1400 K in 9 ps and then to 100 K, and relaxed it. r²SCAN at 500 eV (PAW, Γ point, dipole correction) then relaxed it for up to 12 steps, towards 0.12 eV/Å. Atoms tagged 0 stayed where the potentials put them, and those tagged 2 moved as one body. The undoped stacks' and crystalline oxides' values were calculated beforehand in the DFT code, with the same PAW files. A threshold shift is the vacuum step of a blank, which is the same stack with a layer of HfO₂, less this stack's. The blank's layer has as many cations as this one. What HSE06 adds to the blank is taken from a blank with eight. No cell was tested for whether bonds still join the silica to the hafnia.", "check_against_measurements": "At this dose the method failed its check. With La, Al and Y, mean shifts from the blank were 0.37 V off, where predicting no shift gives 0.29, though the three came out in the measured order. From the stack with no layer, which wasn't the check's zero, they were 0.20 V off. The measured values were interpolated or scaled from other doses, and the other elements and quantities are unchecked at this one. No measured shift was compared for Rb.", "limits": "There is no silicon channel, gate metal or fixed charge, and the layer was put at the interface by hand. The potentials have no explicit long-range electrostatics. PET-MAD's energies favour large dipoles more than r²SCAN's do, so it probably exaggerates differences between layers. The slab's free faces can set its gap. The melt's height is fixed by an assumed volume for each oxide, which the added thickness mostly repeats.", "note": "This is one small glass. Its step scatters from glass to glass by 0.6 to 1.2 V, depending on the layer, so only the mean of many is a prediction. A state's shares are as the DFT code divides it among the atoms, and another division would give other shares.", "zero_of_the_shifts": "The blank only adds HfO₂ to HfO₂, which should shift nothing, yet its vacuum step lies 0.41 ± 0.05 V from that of the stack with no layer, for an unknown cause. So the zero of these shifts is unsure by about that much, and those from the blank were mostly more negative than the measured ones.", "threshold_shift_of_all_cells_V": {"mean": -2.973, "standard_error": 0.124, "cells": 98, "mean_from_the_stack_with_no_layer": -2.576}, "r2SCAN": {"vacuum_step_hafnia_less_silica_eV": 0.718, "slab_gap_eV": 2.944, "highest_filled_state_shares": {"O": 0.91, "Si": 0.0, "Hf": 0.06, "Rb": 0.03}, "lowest_empty_state_shares": {"O": 0.64, "Si": 0.22, "Hf": 0.0, "Rb": 0.14}, "threshold_shift_V": -2.7, "largest_force_left_eV_per_angstrom": 0.123, "dopants": {"Rb": {"effective_coordination_number": 4.85, "oxygen_bond_angstrom": 2.839, "share_of_its_oxygens_on_Si": 0.58, "share_of_its_oxygens_on_Hf": 0.42}}, "Si_O_Si_bridges": 45, "oxygens_on_one_Si": 6, "O_O_bonds": 0}, "structure_from_the_learned_potentials": {"cell_angstrom": [10.5, 10.5, 31.0], "elements": "O O O O Si O Si O O O O O Si O O Si Si Si O Si Si O O O Si O Si O O Si O O O Si O O O O O Si Si O O Si O O O O O Si Si O O O O O O Si Si O Si O O O Si Si O O Si O O Si O O Hf Hf O O O O O O O O O Hf Hf O Hf O Hf Hf Hf Hf O O Hf O Hf O O O O O O O O Hf Hf O Hf Hf Hf O O O Hf O O O O O O Hf O Hf O O O O O O Hf Hf O O O Hf O O O O Hf Hf Rb O O Rb Rb O Rb Rb Rb O Rb Rb O Rb Rb Rb O Rb", "tags": "101100001101111010111001000011101101111100010001011101000000111001010010112112121122211212111222212212111212222211222221211211111212212111122212111111111111111111", "positions_angstrom": [[3.629, 8.235, 10.181], [8.443, 6.073, 7.909], [6.077, 5.25, 12.177], [5.008, 9.608, 11.88], [9.724, 2.888, 8.391], [2.887, 0.908, 8.095], [4.263, 3.494, 7.063], [10.034, 6.24, 5.9], [1.049, 9.225, 9.993], [0.206, 0.558, 11.672], [4.219, 4.968, 6.396], [10.106, 6.607, 10.428], [3.287, 1.832, 9.368], [5.663, 6.478, 9.914], [1.363, 6.146, 12.429], [7.697, 0.242, 5.92], [0.386, 2.045, 10.902], [8.454, 5.959, 6.276], [6.435, 1.174, 12.037], [2.939, 6.023, 12.301], [5.317, 4.711, 13.526], [3.634, 6.554, 8.258], [2.22, 6.694, 6.094], [4.973, 0.658, 14.391], [1.938, 1.7, 7.009], [7.77, 4.581, 5.686], [6.352, 8.117, 6.18], [4.83, 7.526, 6.036], [7.901, 5.421, 10.39], [5.678, 0.24, 10.947], [7.462, 1.712, 14.481], [3.028, 2.708, 6.307], [8.908, 8.856, 9.159], [9.165, 5.707, 9.402], [8.655, 2.882, 7.203], [9.64, 1.967, 9.752], [3.622, 7.492, 12.687], [3.659, 4.972, 13.302], [1.972, 2.004, 10.297], [6.073, 1.586, 13.73], [7.491, 9.409, 8.564], [9.236, 10.458, 5.477], [0.541, 7.594, 7.994], [0.939, 9.636, 11.531], [6.641, 9.567, 5.448], [3.904, 3.24, 8.655], [10.012, 4.357, 9.025], [6.652, 10.097, 9.82], [6.643, 8.289, 7.763], [4.091, 6.728, 9.76], [6.753, 6.373, 11.158], [2.456, 9.789, 12.071], [7.672, 0.173, 7.555], [0.153, 8.465, 12.286], [0.144, 10.117, 7.762], [0.609, 8.67, 5.593], [5.844, 3.1, 6.892], [0.024, 8.908, 8.842], [0.727, 7.261, 6.394], [7.322, 1.73, 5.368], [10.385, 6.811, 12.094], [0.305, 3.16, 11.969], [3.323, 5.696, 10.758], [1.306, 0.767, 5.837], [0.179, 10.134, 6.131], [3.662, 8.777, 11.694], [0.671, 2.4, 7.81], [7.132, 7.727, 11.803], [3.73, 6.478, 6.66], [7.495, 7.1, 5.634], [4.504, 1.159, 10.226], [7.357, 3.101, 6.275], [9.146, 5.165, 17.97], [2.56, 3.91, 20.465], [7.404, 7.07, 25.204], [0.963, 3.413, 21.483], [10.219, 7.276, 19.796], [8.552, 1.821, 25.631], [7.475, 1.813, 21.855], [8.878, 3.572, 23.819], [10.127, 1.801, 22.007], [10.228, 8.82, 22.05], [3.302, 5.317, 25.629], [0.904, 3.568, 23.626], [0.865, 8.82, 25.584], [0.771, 0.028, 21.506], [8.765, 1.799, 20.363], [8.553, 8.819, 25.632], [6.388, 3.604, 21.501], [6.153, 3.573, 23.619], [3.829, 8.608, 20.093], [3.71, 1.994, 20.118], [0.894, 7.243, 21.377], [7.404, 3.571, 25.205], [3.308, 8.824, 25.628], [6.112, 8.822, 25.573], [4.744, 8.823, 24.098], [7.462, 0.352, 19.735], [9.996, 8.821, 24.11], [3.307, 1.821, 25.628], [7.618, 5.273, 21.656], [3.623, 3.571, 23.811], [10.047, 0.097, 19.9], [5.168, 7.028, 19.985], [3.766, 5.286, 18.075], [3.628, 7.071, 23.819], [5.11, 3.506, 19.893], [4.743, 1.823, 24.098], [7.407, 0.07, 25.205], [0.863, 1.822, 25.586], [9.995, 1.822, 24.111], [2.157, 3.569, 25.208], [6.211, 0.085, 21.454], [3.804, 8.756, 18.214], [8.876, 7.074, 23.813], [6.107, 5.322, 25.576], [2.157, 7.071, 25.209], [6.154, 7.069, 23.617], [0.906, 7.074, 23.625], [5.048, 5.272, 21.951], [3.627, 0.074, 23.812], [2.649, 6.754, 20.611], [4.656, 0.101, 20.111], [2.162, 0.07, 25.21], [1.977, 9.156, 20.766], [6.502, 7.021, 21.484], [3.121, 1.811, 18.311], [2.069, 1.571, 21.272], [0.054, 5.34, 21.758], [0.859, 5.325, 25.577], [4.976, 8.803, 21.979], [8.55, 5.324, 25.628], [4.741, 5.32, 24.1], [3.966, 5.308, 19.948], [6.111, 1.824, 25.572], [4.965, 1.88, 21.982], [7.745, 3.479, 19.826], [8.967, 5.309, 19.866], [7.433, 8.878, 21.363], [8.88, 0.071, 23.819], [0.906, 0.07, 23.629], [6.155, 0.07, 23.619], [8.654, 8.834, 19.617], [9.991, 5.324, 24.104], [7.533, 3.394, 16.917], [5.375, 3.084, 13.436], [10.254, 3.341, 19.935], [8.614, 3.881, 13.17], [6.462, 3.229, 9.978], [9.375, 6.396, 13.204], [5.832, 8.162, 14.226], [2.7, 2.032, 13.191], [4.181, 3.34, 16.353], [7.72, 6.93, 19.768], [9.471, 7.04, 16.091], [8.416, 9.882, 12.913], [8.264, 8.862, 17.774], [5.944, 6.9, 17.456], [1.275, 4.12, 17.822], [5.751, 0.051, 17.452], [5.859, 5.303, 14.882], [1.544, 10.139, 17.766]]}, "structure_after_r2SCAN": {"cell_angstrom": [10.5, 10.5, 31.0], "elements": "O O O O Si O Si O O O O O Si O O Si Si Si O Si Si O O O Si O Si O O Si O O O Si O O O O O Si Si O O Si O O O O O Si Si O O O O O O Si Si O Si O O O Si Si O O Si O O Si O O Hf Hf O O O O O O O O O Hf Hf O Hf O Hf Hf Hf Hf O O Hf O Hf O O O O O O O O Hf Hf O Hf Hf Hf O O O Hf O O O O O O Hf O Hf O O O O O O Hf Hf O O O Hf O O O O Hf Hf Rb O O Rb Rb O Rb Rb Rb O Rb Rb O Rb Rb Rb O Rb", "tags": "101100001101111010111001000011101101111100010001011101000000111001010010112112121122211212111222212212111212222211222221211211111212212111122212111111111111111111", "positions_angstrom": [[3.658, 8.177, 10.215], [8.443, 6.073, 7.909], [6.022, 5.103, 12.091], [5.016, 9.543, 11.889], [9.724, 2.888, 8.391], [2.887, 0.908, 8.095], [4.263, 3.494, 7.063], [10.034, 6.24, 5.9], [1.072, 9.221, 9.972], [0.244, 0.528, 11.658], [4.219, 4.968, 6.396], [10.075, 6.618, 10.4], [3.266, 1.834, 9.378], [5.626, 6.332, 9.859], [1.303, 6.094, 12.415], [7.697, 0.242, 5.92], [0.368, 2.036, 10.923], [8.454, 5.959, 6.276], [6.423, 1.117, 11.937], [2.878, 5.939, 12.277], [5.227, 4.576, 13.437], [3.634, 6.554, 8.258], [2.22, 6.694, 6.094], [4.988, 0.558, 14.31], [1.938, 1.7, 7.009], [7.77, 4.581, 5.686], [6.352, 8.117, 6.18], [4.83, 7.526, 6.036], [7.887, 5.347, 10.364], [5.626, 0.168, 10.917], [7.514, 1.554, 14.265], [3.028, 2.708, 6.307], [8.91, 8.874, 9.161], [9.146, 5.688, 9.407], [8.655, 2.882, 7.203], [9.644, 1.956, 9.742], [3.615, 7.379, 12.7], [3.577, 4.808, 13.187], [1.954, 2.039, 10.3], [6.073, 1.479, 13.616], [7.491, 9.409, 8.564], [9.236, 10.458, 5.477], [0.541, 7.594, 7.994], [0.968, 9.604, 11.521], [6.641, 9.567, 5.448], [3.904, 3.24, 8.655], [10.012, 4.357, 9.025], [6.607, 10.056, 9.783], [6.643, 8.289, 7.763], [4.067, 6.666, 9.768], [6.699, 6.249, 11.118], [2.473, 9.71, 12.093], [7.672, 0.173, 7.555], [0.162, 8.437, 12.247], [0.144, 10.117, 7.762], [0.609, 8.67, 5.593], [5.844, 3.1, 6.892], [0.024, 8.908, 8.842], [0.727, 7.261, 6.394], [7.322, 1.73, 5.368], [10.35, 6.794, 12.075], [0.216, 3.119, 12.016], [3.238, 5.654, 10.718], [1.306, 0.767, 5.837], [0.179, 10.134, 6.131], [3.686, 8.686, 11.744], [0.671, 2.4, 7.81], [7.035, 7.63, 11.725], [3.73, 6.478, 6.66], [7.495, 7.1, 5.634], [4.46, 1.1, 10.203], [7.357, 3.101, 6.275], [8.291, 4.488, 17.611], [1.558, 3.289, 20.019], [6.364, 6.453, 24.774], [-0.05, 2.775, 21.019], [9.269, 6.784, 19.298], [7.512, 1.203, 25.202], [6.437, 1.195, 21.473], [7.838, 2.954, 23.389], [9.11, 1.18, 21.593], [9.165, 8.208, 21.602], [2.261, 4.699, 25.2], [-0.136, 2.95, 23.196], [-0.175, 8.202, 25.155], [-0.251, -0.591, 21.101], [7.734, 1.161, 20.004], [7.513, 8.201, 25.202], [5.369, 3.002, 21.1], [5.112, 2.955, 23.189], [2.783, 7.984, 19.694], [2.72, 1.394, 19.697], [-0.135, 6.654, 20.923], [6.364, 2.953, 24.776], [2.267, 8.206, 25.198], [5.071, 8.204, 25.143], [3.703, 8.205, 23.669], [6.433, -0.248, 19.324], [8.955, 8.203, 23.68], [2.266, 1.203, 25.198], [6.593, 4.657, 21.262], [2.583, 2.953, 23.381], [9.032, -0.512, 19.48], [4.166, 6.439, 19.573], [2.823, 4.708, 17.666], [2.588, 6.454, 23.389], [4.119, 2.915, 19.474], [3.703, 1.205, 23.668], [6.367, -0.548, 24.775], [-0.178, 1.204, 25.157], [8.955, 1.204, 23.681], [1.117, 2.952, 24.779], [5.166, -0.537, 21.042], [2.653, 8.163, 17.825], [7.836, 6.456, 23.384], [5.067, 4.704, 25.146], [1.117, 6.453, 24.78], [5.114, 6.452, 23.187], [-0.134, 6.456, 23.195], [4.017, 4.662, 21.518], [2.587, -0.544, 23.382], [1.622, 6.14, 20.169], [3.623, -0.521, 19.697], [1.122, -0.548, 24.78], [0.965, 8.526, 20.428], [5.496, 6.416, 21.074], [2.289, 1.248, 17.828], [1.03, 0.939, 20.761], [-0.989, 4.717, 21.197], [-0.181, 4.707, 25.147], [3.951, 8.193, 21.556], [7.509, 4.706, 25.198], [3.7, 4.702, 23.671], [2.959, 4.719, 19.552], [5.071, 1.206, 25.142], [3.921, 1.277, 21.538], [6.762, 2.868, 19.442], [7.981, 4.657, 19.484], [6.404, 8.277, 20.938], [7.84, -0.547, 23.389], [-0.135, -0.548, 23.2], [5.114, -0.548, 23.189], [7.666, 8.248, 19.231], [8.951, 4.706, 23.674], [7.798, 1.993, 16.852], [5.344, 2.957, 13.347], [9.282, 2.602, 19.457], [8.596, 3.925, 13.439], [6.51, 3.122, 9.985], [9.275, 6.428, 13.134], [6.112, 7.942, 14.317], [2.638, 1.97, 13.385], [4.392, 2.899, 16.681], [6.772, 6.31, 19.38], [9.157, 6.558, 16.299], [8.374, 9.773, 12.778], [7.325, 8.314, 17.36], [5.054, 6.373, 17.109], [0.539, 3.418, 17.33], [4.621, -0.571, 17.084], [5.756, 5.21, 14.758], [0.545, 9.661, 17.414]]}, "run_times": ["melt and quench of 2 cells with the learned potential PET-MAD, 64 runs (162 atoms): 3,650 to 7,437 s each on 4 vCPUs (AMD EPYC).", "r²SCAN relaxation, 106 runs (162 atoms): 187 to 972 s each on 16 vCPUs (AMD EPYC, Intel Xeon).", "HSE06 single point, 4 runs (162 atoms): 448 to 1,031 s each on 16 vCPUs (AMD EPYC, Intel Xeon).", "r²SCAN relaxation (162 atoms): 435 s on 16 vCPUs (AMD EPYC)."]}